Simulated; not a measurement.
{"material": "amorphous Ge₀.₉Mg₀.₁O₁.₉ on Ga₂AsP", "family": "amorphous insulators on silicon, germanium and other cubic channels", "design": {"channel": "Ga2AsP", "host": "Ge", "guest": "Mg", "share": 0.1, "nitrogen": 0}, "what": "one periodic stack of amorphous Ge₀.₉Mg₀.₁O₁.₉ and Ga₂AsP(001), with two interfaces", "formula": "Ga48Mg5As20Ge43O103P20", "method": "A stack is periodic, with two abrupt interfaces on Ga₂AsP(001), and has no native oxide, interlayer, hydrogen or fixed charge. Both of the channel's faces end in Ga. The insulator has just enough extra anions to take the electrons of the faces' cut bonds. The channel is an unstrained, ordered cell of eight atoms, and not a random alloy. The insulator was melted and quenched between the faces by the learned potential PET-MAD, with every mass set to 25 u, under restraints that keep the channel whole, its back bonds free of anions, the anions apart and the film unpolarised. Then r²SCAN relaxed it for up to about eight steps at one k-point, with the channel's inner planes held, and lined up the two sides by the potentials at their atoms. The insulator's edges are medians over 6 cells of the glass alone, which PET-MAD quenched and r²SCAN relaxed. They are from PBE0 with 1/ε∞ of exact exchange, in one snapshot of PET-MAD's zero-point and 300 K vibrations. The channel's edges are HSE06's at r²SCAN's lattice, with the valence edge raised as spin–orbit coupling raises r²SCAN's. The code is our DFT code, but for the channel's lattice and spin–orbit shift and the glass's ε∞, which are VASP's.", "check_against_measurements": {"summary": "This method failed its check, against internal photoemission from one group on 12 channels and photoemission from seven groups on silicon. Between channels, a change in the insulator's conduction edge over the channel's valence edge was 0.68 eV off (root mean square), where 0.5 was allowed and predicting no change gives 0.70. A change of insulator was 0.69 eV off for electrons, against 0.64, and 0.87 for holes, against 0.92. Without silica, both were about twice as far off as predicting no change. Against internal photoemission, the conduction edges of insulators other than silica lay 0.5 eV too low on silicon, on average, and 0.5 eV too high on germanium. Barriers for holes were 0.7 eV too high on average, and Al₂O₃'s and HfO₂'s on silicon 0.9 to 2.3 eV too high. Nine of the alloy channels weren't compared, SiGe among them. The channel's gap, which the barrier for electrons subtracts, is unchecked, as are the density, the permittivity and the bonds.", "properties": {}}, "caveats": ["The potential feels no long-range field, and it sets where the ions near the interface end up, and so the interface's dipole. Melting eight pairs again in r²SCAN moved their mean barriers by up to 0.7 eV, and the standard errors leave that out.", "A stack has a gap if r²SCAN gives it over 0.3 eV at its one k-point. The others are averaged in, and the mean is unsound if they are the majority.", "By our own rule, a cell is partly crystallised if its cations' strongest Bragg peak is over half a perfect crystal's. Glassy ones have 0.15 to 0.4 of it, and some lie between.", "The hybrid's gaps of these glasses can miss those of real films by about 2 eV either way. Silica's is 9.9 eV against a measured 8.9 (Afanas'ev and Stesmans, 2000)."], "this_stack": {"electron_barrier_ev": -0.468, "hole_barrier_ev": 4.932, "r2scan_gap_at_one_k_point_ev": 0.596}, "mean_of_all_stacks": {"electron_barrier_ev": -0.108, "hole_barrier_ev": 4.573, "percent_with_a_gap": 100.0}, "partly_crystallised": false, "strongest_bragg_peak_of_the_cations": 0.189, "mean_atom_of_the_channel_faces": {"bonds_to_insulator_anions": 1.938, "bonds_to_insulator_cations": 0.062, "bonds_along_the_face": 0.0, "share_with_under_four_bonds": 0.062}, "largest_force_left_ev_angstrom": 0.048, "quench_ps": 13.8, "structure_from_learned_potential": {"lattice_angstrom": [[11.115, 0.0, 0.0], [0.0, 11.115, 0.0], [0.0, 0.0, 35.233]], "sites_fractional": [["Ga", 0.0171, 0.0229, 0.3942], ["Ga", 0.2151, 0.2246, 0.384], ["Ga", 0.0497, 0.5434, 0.3946], ["Ga", 0.2512, 0.7545, 0.3895], ["Ga", 0.4692, 0.9484, 0.3925], ["Ga", 0.7521, 0.2675, 0.3928], ["Ga", 0.5247, 0.5231, 0.3966], ["Ga", 0.7421, 0.7235, 0.3988], ["P", 0.1285, 0.386, 0.3532], ["As", 0.3829, 0.1201, 0.3567], ["P", 0.1239, 0.8846, 0.3545], ["As", 0.3817, 0.6235, 0.3539], ["P", 0.632, 0.3906, 0.3546], ["As", 0.8743, 0.1314, 0.3549], ["P", 0.6306, 0.8673, 0.3573], ["As", 0.8833, 0.6251, 0.3563], ["Ga", 0.0047, 0.2542, 0.3152], ["Ga", 0.2471, 0.0039, 0.3151], ["Ga", 0.005, 0.7546, 0.3164], ["Ga", 0.253, 0.5035, 0.3145], ["Ga", 0.5104, 0.2547, 0.3172], ["Ga", 0.7439, 0.0005, 0.3169], ["Ga", 0.5087, 0.7494, 0.3157], ["Ga", 0.7533, 0.5066, 0.3151], ["P", 0.125, 0.125, 0.276], ["As", 0.375, 0.375, 0.276], ["P", 0.125, 0.625, 0.276], ["As", 0.375, 0.875, 0.276], ["P", 0.625, 0.125, 0.276], ["As", 0.875, 0.375, 0.276], ["P", 0.625, 0.625, 0.276], ["As", 0.875, 0.875, 0.276], ["Ga", 0.0044, 0.0, 0.2366], ["Ga", 0.2456, 0.25, 0.2366], ["Ga", 0.0044, 0.5, 0.2366], ["Ga", 0.2456, 0.75, 0.2366], ["Ga", 0.5044, 0.0, 0.2366], ["Ga", 0.7456, 0.25, 0.2366], ["Ga", 0.5044, 0.5, 0.2366], ["Ga", 0.7456, 0.75, 0.2366], ["P", 0.125, 0.375, 0.1972], ["As", 0.375, 0.125, 0.1972], ["P", 0.125, 0.875, 0.1972], ["As", 0.375, 0.625, 0.1972], ["P", 0.625, 0.375, 0.1972], ["As", 0.875, 0.125, 0.1972], ["P", 0.625, 0.875, 0.1972], ["As", 0.875, 0.625, 0.1972], ["Ga", 0.0044, 0.25, 0.1577], ["Ga", 0.2456, 0.0, 0.1577], ["Ga", 0.0044, 0.75, 0.1577], ["Ga", 0.2456, 0.5, 0.1577], ["Ga", 0.5044, 0.25, 0.1577], ["Ga", 0.7456, 0.0, 0.1577], ["Ga", 0.5044, 0.75, 0.1577], ["Ga", 0.7456, 0.5, 0.1577], ["P", 0.125, 0.125, 0.1183], ["As", 0.375, 0.375, 0.1183], ["P", 0.125, 0.625, 0.1183], ["As", 0.375, 0.875, 0.1183], ["P", 0.625, 0.125, 0.1183], ["As", 0.875, 0.375, 0.1183], ["P", 0.625, 0.625, 0.1183], ["As", 0.875, 0.875, 0.1183], ["Ga", 0.0046, 0.0016, 0.0765], ["Ga", 0.2421, 0.2463, 0.0755], ["Ga", 0.0026, 0.5024, 0.078], ["Ga", 0.2508, 0.7424, 0.0794], ["Ga", 0.4999, 0.0065, 0.0775], ["Ga", 0.7469, 0.2466, 0.078], ["Ga", 0.5106, 0.498, 0.0797], ["Ga", 0.7399, 0.7523, 0.0789], ["P", 0.1255, 0.3841, 0.037], ["As", 0.3649, 0.1122, 0.0334], ["P", 0.1226, 0.8573, 0.0412], ["As", 0.3881, 0.6236, 0.0407], ["P", 0.6215, 0.3687, 0.0404], ["As", 0.8711, 0.1262, 0.035], ["P", 0.6271, 0.8876, 0.0394], ["As", 0.8647, 0.6243, 0.0401], ["Ga", 0.9911, 0.2711, 0.9989], ["Ga", 0.2558, 0.9433, 0.9975], ["Ga", 0.9744, 0.7661, 0.0004], ["Ga", 0.2741, 0.4923, 0.9984], ["Ga", 0.474, 0.2742, 0.9995], ["Ga", 0.7614, 0.9752, 0.9936], ["Ga", 0.5036, 0.767, 0.002], ["Ga", 0.7569, 0.4786, 0.0013], ["Ge", 0.8707, 0.1806, 0.7982], ["Ge", 0.6027, 0.2535, 0.9212], ["O", 0.0313, 0.8615, 0.4975], ["O", 0.6224, 0.0831, 0.5489], ["O", 0.9005, 0.8977, 0.9815], ["O", 0.8751, 0.431, 0.6314], ["O", 0.61, 0.056, 0.7306], ["Ge", 0.8626, 0.3967, 0.9231], ["O", 0.6127, 0.6041, 0.5249], ["O", 0.4491, 0.4381, 0.4344], ["O", 0.1671, 0.6836, 0.6875], ["O", 0.4568, 0.2542, 0.6758], ["Ge", 0.7461, 0.1235, 0.7196], ["O", 0.614, 0.7379, 0.965], ["O", 0.5163, 0.9921, 0.4413], ["Ge", 0.3175, 0.6296, 0.6951], ["Ge", 0.1477, 0.7031, 0.871], ["O", 0.0114, 0.8505, 0.6722], ["O", 0.8665, 0.5368, 0.9012], ["Ge", 0.0585, 0.41, 0.791], ["Ge", 0.7139, 0.4859, 0.516], ["Ge", 0.6666, 0.966, 0.5186], ["O", 0.244, 0.3273, 0.8922], ["O", 0.3922, 0.7035, 0.5462], ["O", 0.5532, 0.1048, 0.6231], ["Ge", 0.5895, 0.23, 0.6513], ["Ge", 0.5694, 0.1336, 0.4535], ["O", 0.2064, 0.2468, 0.5108], ["O", 0.5753, 0.2008, 0.9659], ["O", 0.6774, 0.9078, 0.7904], ["O", 0.2753, 0.1146, 0.6321], ["Ge", 0.1158, 0.255, 0.9086], ["Ge", 0.9459, 0.1309, 0.595], ["Ge", 0.0583, 0.2485, 0.5252], ["O", 0.9926, 0.2751, 0.8054], ["O", 0.8194, 0.5273, 0.4819], ["O", 0.6206, 0.1893, 0.4114], ["O", 0.5794, 0.3707, 0.8347], ["Ge", 0.5654, 0.0076, 0.7764], ["O", 0.6036, 0.5626, 0.6702], ["Ge", 0.9998, 0.6987, 0.7984], ["O", 0.7215, 0.2036, 0.6772], ["O", 0.8036, 0.8984, 0.5067], ["O", 0.1587, 0.9396, 0.9553], ["O", 0.6939, 0.0847, 0.4814], ["Ge", 0.3121, 0.701, 0.9428], ["Ge", 0.3514, 0.9003, 0.7284], ["O", 0.7061, 0.0004, 0.945], ["O", 0.6324, 0.3697, 0.4945], ["O", 0.5341, 0.8727, 0.5132], ["O", 0.393, 0.7499, 0.7163], ["O", 0.3672, 0.605, 0.6487], ["O", 0.4827, 0.5197, 0.5911], ["Ge", 0.8057, 0.9153, 0.8199], ["Ge", 0.2857, 0.1138, 0.5236], ["O", 0.9352, 0.9955, 0.9086], ["O", 0.4808, 0.7572, 0.6112], ["Ge", 0.1897, 0.3788, 0.7088], ["Mg", 0.7715, 0.5707, 0.6568], ["O", 0.138, 0.1074, 0.8938], ["O", 0.2376, 0.2298, 0.7073], ["O", 0.3606, 0.8448, 0.4171], ["Ge", 0.9114, 0.4125, 0.4638], ["O", 0.9827, 0.0796, 0.6402], ["O", 0.3879, 0.1779, 0.5562], ["O", 0.3568, 0.3666, 0.9806], ["O", 0.9041, 0.0257, 0.8003], ["O", 0.1064, 0.5923, 0.6104], ["O", 0.9616, 0.354, 0.5076], ["O", 0.9895, 0.3374, 0.8986], ["O", 0.075, 0.4032, 0.7413], ["O", 0.1175, 0.1382, 0.4129], ["O", 0.7517, 0.296, 0.91], ["O", 0.3022, 0.4892, 0.7169], ["Ge", 0.5299, 0.6146, 0.631], ["Ge", 0.5949, 0.6157, 0.9347], ["Ge", 0.4959, 0.0874, 0.5782], ["O", 0.9332, 0.998, 0.5679], ["Ge", 0.9001, 0.9688, 0.6649], ["O", 0.7459, 0.9497, 0.864], ["O", 0.9802, 0.658, 0.9615], ["O", 0.1917, 0.9001, 0.733], ["O", 0.267, 0.7598, 0.8982], ["Ge", 0.3334, 0.1497, 0.6756], ["O", 0.5726, 0.1558, 0.8828], ["O", 0.6256, 0.6299, 0.4179], ["O", 0.1155, 0.3978, 0.6638], ["O", 0.1722, 0.024, 0.5522], ["O", 0.3831, 0.5119, 0.854], ["O", 0.999, 0.7356, 0.7488], ["O", 0.7795, 0.4396, 0.5587], ["Ge", 0.0346, 0.9801, 0.5299], ["Mg", 0.8594, 0.1348, 0.4665], ["O", 0.9467, 0.6288, 0.6599], ["O", 0.8599, 0.0156, 0.7093], ["O", 0.7865, 0.7682, 0.9143], ["O", 0.6083, 0.5886, 0.8849], ["O", 0.8842, 0.383, 0.974], ["O", 0.6351, 0.3499, 0.6211], ["O", 0.0292, 0.4534, 0.437], ["Ge", 0.0936, 0.7936, 0.7152], ["O", 0.8353, 0.2911, 0.4405], ["Ge", 0.2438, 0.4444, 0.8588], ["O", 0.9753, 0.5419, 0.8], ["O", 0.3626, 0.8242, 0.974], ["O", 0.9256, 0.7729, 0.5946], ["Ge", 0.8985, 0.8652, 0.4673], ["O", 0.8498, 0.7535, 0.4386], ["O", 0.8073, 0.202, 0.5926], ["O", 0.7776, 0.9101, 0.6398], ["O", 0.1407, 0.5477, 0.8763], ["O", 0.456, 0.2214, 0.4752], ["O", 0.2119, 0.6065, 0.9656], ["O", 0.9929, 0.1151, 0.5044], ["O", 0.6682, 0.8552, 0.568], ["O", 0.1375, 0.7345, 0.8212], ["O", 0.919, 0.9937, 0.4379], ["Ge", 0.0398, 0.738, 0.6281], ["O", 0.5056, 0.3751, 0.912], ["Ge", 0.0215, 0.4974, 0.6418], ["Ge", 0.7709, 0.7998, 0.6034], ["O", 0.3064, 0.0116, 0.4895], ["Ge", 0.482, 0.3792, 0.4781], ["O", 0.539, 0.1353, 0.8036], ["O", 0.8085, 0.2176, 0.7534], ["O", 0.4353, 0.6049, 0.9377], ["O", 0.8745, 0.7741, 0.8157], ["O", 0.6857, 0.5034, 0.9554], ["Ge", 0.0639, 0.0336, 0.9321], ["Ge", 0.5222, 0.4623, 0.8714], ["O", 0.0099, 0.7545, 0.8869], ["Ge", 0.7757, 0.3534, 0.5994], ["Mg", 0.2893, 0.6795, 0.6042], ["O", 0.0442, 0.2384, 0.575], ["O", 0.4135, 0.9478, 0.5767], ["Mg", 0.4066, 0.8913, 0.4705], ["O", 0.7066, 0.6622, 0.6139], ["O", 0.068, 0.1901, 0.9562], ["O", 0.3801, 0.008, 0.6938], ["Mg", 0.2444, 0.9735, 0.6041], ["O", 0.1455, 0.6586, 0.4126], ["O", 0.4019, 0.4572, 0.5143], ["O", 0.1996, 0.4048, 0.8125], ["Ge", 0.7926, 0.9263, 0.9116], ["Ge", 0.503, 0.8184, 0.5639], ["O", 0.769, 0.2085, 0.8337], ["Ge", 0.6139, 0.2167, 0.8392], ["O", 0.1731, 0.8133, 0.6126], ["Ge", 0.4715, 0.5621, 0.5438], ["Ge", 0.9137, 0.6771, 0.9181], ["O", 0.4275, 0.9331, 0.7701]]}, "structure_after_r2scan": {"lattice_angstrom": [[11.115, 0.0, 0.0], [0.0, 11.115, 0.0], [0.0, 0.0, 35.233]], "sites_fractional": [["Ga", 0.0189, 0.0195, 0.3941], ["Ga", 0.2137, 0.2217, 0.3857], ["Ga", 0.0505, 0.5399, 0.3952], ["Ga", 0.2481, 0.751, 0.3897], ["Ga", 0.4656, 0.9444, 0.392], ["Ga", 0.7517, 0.2674, 0.3927], ["Ga", 0.5236, 0.5199, 0.3971], ["Ga", 0.7386, 0.7191, 0.3986], ["P", 0.1284, 0.3829, 0.3542], ["As", 0.3811, 0.119, 0.3576], ["P", 0.1236, 0.8822, 0.3546], ["As", 0.3802, 0.6201, 0.3548], ["P", 0.6312, 0.3897, 0.3549], ["As", 0.8731, 0.1284, 0.3558], ["P", 0.6292, 0.8647, 0.3579], ["As", 0.8834, 0.6224, 0.3572], ["Ga", 0.0038, 0.2528, 0.3155], ["Ga", 0.246, 0.0031, 0.315], ["Ga", 0.0036, 0.7522, 0.3161], ["Ga", 0.2511, 0.5016, 0.3144], ["Ga", 0.5093, 0.2532, 0.317], ["Ga", 0.7422, 0.9986, 0.3167], ["Ga", 0.507, 0.7469, 0.3158], ["Ga", 0.7527, 0.5065, 0.3149], ["P", 0.125, 0.125, 0.276], ["As", 0.375, 0.375, 0.276], ["P", 0.125, 0.625, 0.276], ["As", 0.375, 0.875, 0.276], ["P", 0.625, 0.125, 0.276], ["As", 0.875, 0.375, 0.276], ["P", 0.625, 0.625, 0.276], ["As", 0.875, 0.875, 0.276], ["Ga", 0.0044, 0.0, 0.2366], ["Ga", 0.2456, 0.25, 0.2366], ["Ga", 0.0044, 0.5, 0.2366], ["Ga", 0.2456, 0.75, 0.2366], ["Ga", 0.5044, 0.0, 0.2366], ["Ga", 0.7456, 0.25, 0.2366], ["Ga", 0.5044, 0.5, 0.2366], ["Ga", 0.7456, 0.75, 0.2366], ["P", 0.125, 0.375, 0.1972], ["As", 0.375, 0.125, 0.1972], ["P", 0.125, 0.875, 0.1972], ["As", 0.375, 0.625, 0.1972], ["P", 0.625, 0.375, 0.1972], ["As", 0.875, 0.125, 0.1972], ["P", 0.625, 0.875, 0.1972], ["As", 0.875, 0.625, 0.1972], ["Ga", 0.0044, 0.25, 0.1577], ["Ga", 0.2456, 0.0, 0.1577], ["Ga", 0.0044, 0.75, 0.1577], ["Ga", 0.2456, 0.5, 0.1577], ["Ga", 0.5044, 0.25, 0.1577], ["Ga", 0.7456, 0.0, 0.1577], ["Ga", 0.5044, 0.75, 0.1577], ["Ga", 0.7456, 0.5, 0.1577], ["P", 0.125, 0.125, 0.1183], ["As", 0.375, 0.375, 0.1183], ["P", 0.125, 0.625, 0.1183], ["As", 0.375, 0.875, 0.1183], ["P", 0.625, 0.125, 0.1183], ["As", 0.875, 0.375, 0.1183], ["P", 0.625, 0.625, 0.1183], ["As", 0.875, 0.875, 0.1183], ["Ga", 0.0048, 0.0018, 0.0769], ["Ga", 0.2412, 0.247, 0.0759], ["Ga", 0.0017, 0.5032, 0.0786], ["Ga", 0.2491, 0.7435, 0.0796], ["Ga", 0.4982, 0.0085, 0.0783], ["Ga", 0.7462, 0.2466, 0.0783], ["Ga", 0.5097, 0.499, 0.0801], ["Ga", 0.7392, 0.7522, 0.0793], ["P", 0.1246, 0.3862, 0.0375], ["As", 0.3633, 0.1132, 0.0338], ["P", 0.1195, 0.857, 0.0411], ["As", 0.3869, 0.625, 0.041], ["P", 0.6194, 0.3684, 0.0408], ["As", 0.8721, 0.1271, 0.0351], ["P", 0.6259, 0.8888, 0.0408], ["As", 0.8624, 0.6224, 0.0406], ["Ga", 0.9894, 0.2748, 0.9997], ["Ga", 0.2547, 0.9456, 0.9988], ["Ga", 0.9713, 0.7634, 0.0011], ["Ga", 0.2715, 0.4945, 0.9992], ["Ga", 0.4705, 0.2763, 0.0006], ["Ga", 0.7601, 0.9768, 0.9959], ["Ga", 0.5022, 0.7694, 0.0033], ["Ga", 0.7531, 0.4784, 0.0018], ["Ge", 0.8667, 0.1813, 0.7987], ["Ge", 0.5979, 0.2581, 0.9216], ["O", 0.0286, 0.8529, 0.4985], ["O", 0.6257, 0.0692, 0.55], ["O", 0.8931, 0.8921, 0.9818], ["O", 0.8764, 0.4193, 0.6336], ["O", 0.609, 0.0505, 0.733], ["Ge", 0.8571, 0.4004, 0.9234], ["O", 0.6132, 0.5955, 0.5289], ["O", 0.4498, 0.4365, 0.4369], ["O", 0.1653, 0.6775, 0.6902], ["O", 0.4543, 0.2476, 0.6757], ["Ge", 0.7446, 0.1149, 0.7205], ["O", 0.6122, 0.7398, 0.9661], ["O", 0.5161, 0.9869, 0.4416], ["Ge", 0.3165, 0.6256, 0.6969], ["Ge", 0.1443, 0.7098, 0.8725], ["O", 0.0106, 0.8435, 0.6732], ["O", 0.8609, 0.5398, 0.9009], ["Ge", 0.0549, 0.4123, 0.7925], ["Ge", 0.7142, 0.4787, 0.5177], ["Ge", 0.6655, 0.9594, 0.5163], ["O", 0.2404, 0.3351, 0.8938], ["O", 0.3932, 0.6929, 0.5487], ["O", 0.5508, 0.0992, 0.6229], ["Ge", 0.5874, 0.2225, 0.6515], ["Ge", 0.5664, 0.1291, 0.4533], ["O", 0.2043, 0.2383, 0.5126], ["O", 0.5717, 0.2053, 0.9661], ["O", 0.6716, 0.9096, 0.7945], ["O", 0.2675, 0.1026, 0.6349], ["Ge", 0.1121, 0.2603, 0.9092], ["Ge", 0.9428, 0.122, 0.5952], ["Ge", 0.0549, 0.2418, 0.5258], ["O", 0.9863, 0.2783, 0.8064], ["O", 0.8191, 0.522, 0.4843], ["O", 0.6181, 0.1964, 0.4135], ["O", 0.574, 0.3755, 0.8347], ["Ge", 0.5608, 0.0074, 0.7789], ["O", 0.6, 0.5566, 0.6726], ["Ge", 0.9961, 0.7024, 0.8001], ["O", 0.7174, 0.1923, 0.6779], ["O", 0.8036, 0.8925, 0.507], ["O", 0.1576, 0.9454, 0.9565], ["O", 0.6922, 0.0798, 0.4813], ["Ge", 0.3101, 0.7052, 0.9442], ["Ge", 0.3506, 0.8966, 0.73], ["O", 0.7039, 0.0043, 0.9471], ["O", 0.6296, 0.3614, 0.4986], ["O", 0.5333, 0.8647, 0.5141], ["O", 0.3914, 0.7458, 0.7185], ["O", 0.3654, 0.6017, 0.6506], ["O", 0.4771, 0.5097, 0.5935], ["Ge", 0.8025, 0.918, 0.8229], ["Ge", 0.2839, 0.1052, 0.5237], ["O", 0.9336, 0.0022, 0.9108], ["O", 0.4848, 0.7481, 0.6125], ["Ge", 0.1898, 0.375, 0.7107], ["Mg", 0.7696, 0.5605, 0.6601], ["O", 0.1359, 0.1134, 0.8937], ["O", 0.2394, 0.2267, 0.7092], ["O", 0.3586, 0.841, 0.4173], ["Ge", 0.9122, 0.4095, 0.4645], ["O", 0.9758, 0.072, 0.6411], ["O", 0.3847, 0.1644, 0.5578], ["O", 0.3534, 0.3682, 0.9812], ["O", 0.9002, 0.0269, 0.802], ["O", 0.1064, 0.5824, 0.6118], ["O", 0.9633, 0.3521, 0.5091], ["O", 0.9852, 0.3417, 0.8991], ["O", 0.075, 0.4009, 0.7428], ["O", 0.1151, 0.1356, 0.4148], ["O", 0.7463, 0.3003, 0.9094], ["O", 0.3023, 0.4851, 0.7186], ["Ge", 0.5294, 0.6055, 0.6324], ["Ge", 0.5917, 0.6186, 0.9355], ["Ge", 0.497, 0.0755, 0.5778], ["O", 0.933, 0.9879, 0.5691], ["Ge", 0.8964, 0.9588, 0.6653], ["O", 0.7467, 0.9558, 0.8668], ["O", 0.9755, 0.6557, 0.9616], ["O", 0.1911, 0.8977, 0.7337], ["O", 0.264, 0.7654, 0.8994], ["Ge", 0.3307, 0.1435, 0.6769], ["O", 0.567, 0.1603, 0.8831], ["O", 0.6233, 0.6268, 0.4193], ["O", 0.1156, 0.3926, 0.6659], ["O", 0.1692, 0.0153, 0.5527], ["O", 0.3794, 0.5177, 0.8543], ["O", 0.9962, 0.7392, 0.7504], ["O", 0.7816, 0.4348, 0.5607], ["Ge", 0.031, 0.9727, 0.5299], ["Mg", 0.8588, 0.1285, 0.4644], ["O", 0.947, 0.6201, 0.6611], ["O", 0.8549, 0.0042, 0.7099], ["O", 0.783, 0.7714, 0.9148], ["O", 0.6051, 0.5936, 0.8854], ["O", 0.8799, 0.3838, 0.9742], ["O", 0.6376, 0.3461, 0.6238], ["O", 0.0312, 0.4558, 0.4395], ["Ge", 0.0923, 0.7909, 0.7163], ["O", 0.8353, 0.289, 0.4419], ["Ge", 0.2404, 0.4509, 0.8603], ["O", 0.9723, 0.5453, 0.8], ["O", 0.3611, 0.8277, 0.9752], ["O", 0.926, 0.7626, 0.5955], ["Ge", 0.8979, 0.8564, 0.467], ["O", 0.8447, 0.743, 0.4402], ["O", 0.804, 0.1939, 0.5944], ["O", 0.7755, 0.8935, 0.6414], ["O", 0.1364, 0.5541, 0.877], ["O", 0.4552, 0.214, 0.4777], ["O", 0.2091, 0.6115, 0.9668], ["O", 0.9866, 0.1092, 0.5057], ["O", 0.6696, 0.8407, 0.5692], ["O", 0.1334, 0.74, 0.8223], ["O", 0.9203, 0.9854, 0.4386], ["Ge", 0.0405, 0.7285, 0.6287], ["O", 0.5008, 0.3796, 0.9119], ["Ge", 0.0208, 0.489, 0.6428], ["Ge", 0.7705, 0.7856, 0.6041], ["O", 0.3065, 0.0007, 0.4906], ["Ge", 0.4816, 0.3719, 0.4794], ["O", 0.5315, 0.1383, 0.8041], ["O", 0.8099, 0.2128, 0.7526], ["O", 0.432, 0.6079, 0.938], ["O", 0.8688, 0.7756, 0.8167], ["O", 0.682, 0.5048, 0.9557], ["Ge", 0.0655, 0.0396, 0.9326], ["Ge", 0.5191, 0.4682, 0.8717], ["O", 0.0055, 0.7595, 0.8878], ["Ge", 0.7764, 0.3462, 0.6006], ["Mg", 0.2922, 0.6705, 0.6044], ["O", 0.0401, 0.231, 0.5759], ["O", 0.4155, 0.9359, 0.5787], ["Mg", 0.406, 0.8825, 0.4694], ["O", 0.7086, 0.6477, 0.6161], ["O", 0.0686, 0.196, 0.9567], ["O", 0.383, 0.0057, 0.6964], ["Mg", 0.2432, 0.9656, 0.604], ["O", 0.1424, 0.6578, 0.4143], ["O", 0.4008, 0.4455, 0.5169], ["O", 0.195, 0.408, 0.8142], ["Ge", 0.7929, 0.9297, 0.9148], ["Ge", 0.5064, 0.8077, 0.5647], ["O", 0.7612, 0.2116, 0.8327], ["Ge", 0.6066, 0.2215, 0.8395], ["O", 0.1748, 0.8036, 0.6144], ["Ge", 0.4707, 0.5505, 0.5457], ["Ge", 0.909, 0.6787, 0.9186], ["O", 0.4248, 0.9295, 0.772]]}, "definitions": "The barrier for holes is the channel's valence edge less the insulator's, and that for electrons is the insulator's conduction edge less the channel's. By our own rule, the glass's valence edge passes over one filled level for every 20 anions, which in oxides usually puts it 0.2 to 0.7 eV under the highest, and with nitrogen can put it further. Its conduction edge passes over up to as many empty levels that are spread over fewer than ten atoms.", "run_times": ["r²SCAN and HSE06 on the channel's crystal in our DFT code (8 atoms): 49 s on 16 vCPUs (AMD EPYC).", "melt, quench and vibrations of the glass with PET-MAD, 6 runs (116 atoms): 2,576 to 3,053 s each on 4 vCPUs (AMD EPYC).", "r²SCAN relaxation of the glass in our DFT code, 6 runs (116 atoms): 198 to 528 s each on 16 vCPUs (AMD EPYC, Intel Xeon).", "levels of the glass in our DFT code, once with HSE06 and twice with dielectric-dependent PBE0, 6 runs (116 atoms): 455 to 645 s each on 16 vCPUs (AMD EPYC).", "melt and quench of the insulator on the channel with PET-MAD, 10 runs (239 atoms): 1,155 to 1,737 s each on 16 vCPUs (AMD EPYC).", "r²SCAN relaxation of the stack in our DFT code, 10 runs (239 atoms): 249 to 513 s each on 16 vCPUs (AMD EPYC, Intel Xeon)."]}